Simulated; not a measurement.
{"formula": "CsCeSeS", "space_group": "P-6m2", "property": "magnetic ground state among collinear orders", "method": {"name": "r²SCAN+rVV10", "program": "dft", "known_error": "On compounds of Ce, Yb and the actinides in our tests, it told rightly whether a magnet has a net moment or is an antiferromagnet in 29 of 41, and gave moments to 30 of 43 that have no magnetic order. Its competing phases and elements may have used any of our builds. Put on one zero, their energies agreed within 0.13 meV per atom in nine of ten, but about one magnetic run in fifty ended in another state."}, "notes": ["The moments are spins alone, and a site's is that within a sphere whose radius is about 0.4 of its atom's shortest bond.", "r²SCAN leaves the 4f electron of trivalent Ce at the Fermi level, which can make an insulator a metal. A partly filled 4f shell has several states in r²SCAN, and a calculation can end in one that is up to 0.1 eV per atom above the lowest.", "Beside the open 4f shell of trivalent Ce, Eu or Yb, the gap in r²SCAN+rVV10 usually opens at the 4f levels, and was 4 to 8 times too narrow in our tests on five oxides.", "The moment on Ce is the spin alone, without the orbital moment, which opposes the spin and is usually larger."], "caution": "Some of these results are doubtful; see the notes after them.", "values": {"magnetic_order": "ferromagnetic", "kind_of_order_is_decided_in_this_method": false, "net_moment_μB_per_formula_unit": 1.0, "magnetisation_T": 0.088, "site_moments_μB": {"Ce": 1.0}, "list_of_orders": [{"order": "spins opposed in 2/3 of the Ce–Ce pairs at 4.33 Å, none at 7.91 Å and none at 8.41 Å", "energy_meV_per_magnetic_atom": -0.3}, {"order": "spins opposed in 2/3 of the Ce–Ce pairs at 4.33 Å, all at 7.91 Å and none at 8.41 Å", "energy_meV_per_magnetic_atom": 0.0}, {"order": "spins opposed in 2/3 of the Ce–Ce pairs at 4.33 Å, all at 7.91 Å and all at 8.41 Å", "energy_meV_per_magnetic_atom": 0.0}, {"order": "spins opposed in none of the Ce–Ce pairs at 4.33 Å, none at 7.91 Å and all at 8.41 Å", "energy_meV_per_magnetic_atom": 0.0}, {"order": "parallel spins", "energy_meV_per_magnetic_atom": 0}]}, "structure": {"cell": {"a": 4.326, "c": 16.322}, "sites": [["Cs", "1a", 0, 0, 0], ["Cs", "1d", "1/3", "2/3", 0.5], ["Ce", "2i", "2/3", "1/3", 0.2422], ["Se", "2g", 0, 0, 0.3425], ["S", "2h", "1/3", "2/3", 0.1525]], "relaxed_in": "r²SCAN+rVV10", "starting_structure": "a calculated one from the Open Quantum Materials Database"}, "ground_state": {"method": "r²SCAN+rVV10", "program": "dft", "energy_above_hull_meV_per_atom": 3}, "notes_on_the_results": {"notes": ["By their coarse meshes of k-points, the list's energies can be several meV off.", "The lowest orders that were compared lie within 1 meV per magnetic atom of each other, so in this method the crystal would order only below about 10 K, if at all, unless other pairs of spins couple more strongly.", "The magnetic order is undecided, since the lowest states are too close to rank with confidence. One of them has opposed spins and no net moment, and the values are for another.", "No state is clearly lower than this one, of those found from ten collinear starts. The list's distances and energies, per Ce, are from rougher runs with fewer k-points, on the structure relaxed from parallel spins. With the full k-points, and relaxed only where that promised a gain, the best other state lies 0.3 meV per Ce lower. That is so slight that parallel spins are shown by convention. The gap depends on the order: in r²SCAN+rVV10 and on the same k-points, another state, with opposed spins and no net moment, has a gap that is 0.08 eV wider. The list leaves out further states, from 0.0 up."]}}